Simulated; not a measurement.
{"formula": "FeRhPt14", "space_group": "Amm2", "property": "Bader charges", "method": {"name": "r²SCAN, with Bader's analysis of the density", "program": "our DFT code", "known_error": "In our tests on over 100 crystals, our DFT code's and VASP's mean charges of an element differed by 0.01 e in the median, and by about 0.3 e at most, in perchlorates, where our DFT code's match a calculation with all the electrons."}, "notes": ["Sites are numbered by element in the order of the structure's list, and are given only where an element's atoms differ by 0.05 e or more.", "A Bader charge is not an oxidation state: in a salt it's usually smaller, and in an alloy it also counts how the atoms share the space.", "Our own script averages the atoms' charges, and gives any maximum of the density on a bond between two like atoms of a non-metal or metalloid to those atoms.", "Electrons between the atoms, as in an electride, count as an atom's unless the density has a maximum there.", "The values leave out spin–orbit coupling.", "The remaining notes are on the crystal's structure and ground state.", "r²SCAN puts the magnetic metals Cr, Fe and Co too low in energy beside many of their compounds, so one that has been made can seem unstable, most of all where that element is among its competing phases.", "The magnetic orders were compared without spin–orbit coupling, which is strong on Rh, and can change which is lowest.", "r²SCAN can give a metal moments that are too large, or that the real one lacks, and can choose the wrong order."], "values": {"mean_charges_e": {"Fe": 1.03, "Rh": 0.18, "Pt": -0.09}, "charges_of_unlike_sites_e": {"Pt1": -0.04, "Pt2": -0.05, "Pt3": -0.08, "Pt4": -0.02, "Pt5": -0.2, "Pt6": -0.03, "Pt7": -0.11}, "mean_basin_volumes_Å3": {"Fe": 9.6, "Rh": 13.8, "Pt": 15.6}}, "structure": {"cell": {"a": 9.154, "b": 5.521, "c": 9.579}, "sites": [["Fe", "2a", 0, 0, 0], ["Rh", "2a", 0, 0, 0.499], ["Pt", "2b", 0.5, 0, 0.1659], ["Pt", "2b", 0.5, 0, 0.6662], ["Pt", "4c", 0.2437, 0, 0.8355], ["Pt", "4c", 0.2476, 0, 0.3346], ["Pt", "4d", 0, 0.2488, 0.2513], ["Pt", "4e", 0.5, 0.2497, 0.9163], ["Pt", "8f", 0.2416, 0.2487, 0.0827]], "relaxed_in": "r²SCAN", "starting_structure": "a calculated one from the Alexandria database"}, "ground_state": {"method": "r²SCAN", "program": "our DFT code", "energy_above_hull_meV_per_atom": 48, "magnetic_order": "ferromagnetic"}, "run_times": {"this_property": ["Our DFT code, r²SCAN single point with Bader charges (16 atoms, 1,008 k-points, spin-polarised): 8.6 min on 16 vCPUs (Intel Xeon)."]}}